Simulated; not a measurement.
{"formula": "AcH2F6", "space_group": "C2/m", "property": "Bader charges", "method": {"name": "r²SCAN, with Bader's analysis of the density", "program": "our DFT code", "known_error": "In our tests on over 100 crystals, our DFT code's and VASP's mean charges of an element differed by 0.01 e in the median, and by about 0.3 e at most, in perchlorates, where our DFT code's match a calculation with all the electrons."}, "notes": ["Sites are numbered by element in the order of the structure's list, and are given only where an element's atoms differ by 0.05 e or more.", "A Bader charge is not an oxidation state: in a salt it's usually smaller, and in an alloy it also counts how the atoms share the space.", "Our own script averages the atoms' charges, and gives any maximum of the density on a bond between two like atoms of a non-metal or metalloid to those atoms.", "The values leave out spin–orbit coupling.", "The remaining notes are on the crystal's structure and ground state.", "Where the moments lie on non-metals, the gap in r²SCAN can be far narrower than a hybrid functional's.", "r²SCAN can choose the wrong magnetic order, or give one to a crystal that really has none."], "caution": "The crystal's structure or ground state is in some doubt; see the notes after the results.", "values": {"mean_charges_e": {"Ac": 2.55, "H": 0.75, "F": -0.68}, "charges_of_unlike_sites_e": {"F1": -0.43, "F2": -0.79, "F3": -0.81}, "mean_basin_volumes_Å3": {"Ac": 20.8, "H": 0.8, "F": 15.2}}, "structure": {"cell": {"a": 11.387, "b": 4.494, "c": 4.905, "beta": 115.19}, "sites": [["Ac", "2a", 0, 0, 0], ["H", "4i", 0.3201, 0, 0.1827], ["F", "4i", 0.0937, 0, 0.5803], ["F", "4i", 0.2463, 0, 0.2508], ["F", "4i", 0.413, 0, 0.0969]], "relaxed_in": "r²SCAN", "starting_structure": "a calculated one from the Alexandria database"}, "ground_state": {"method": "r²SCAN", "program": "our DFT code", "energy_above_hull_meV_per_atom": 88, "magnetic_order": "ferromagnetic", "kind_of_order_is_decided_in_this_method": false}, "notes_on_the_results": {"notes": ["The remaining notes are on the crystal's structure and ground state.", "The magnetic order is undecided, since the lowest states are too close to rank with confidence.", "The gap depends on the order: in r²SCAN and on the same k-points, another state, with opposed spins and no net moment, has a gap that is 0.14 eV wider."]}, "run_times": {"this_property": ["Our DFT code, r²SCAN single point with Bader charges (9 atoms, 384 k-points, spin-polarised): 22 s on 16 vCPUs (Intel Xeon)."]}}